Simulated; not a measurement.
{"formula": "RhNb3Te6", "space_group": "P6_322", "property": "optical response and colour of a metal", "method": {"name": "r²SCAN", "program": "dft", "known_error": "In our tests on 21 metals, its reflectance near 633 nm missed the measured one by 4 percentage points in the median, but by 19 to 28 in copper, TiN and AuAl₂, and in an earlier test by 38 in VN."}, "notes": ["The spectrum is that of independent particles, without local fields or spin–orbit coupling. The free electrons' damping isn't calculated, but taken as 0.1 eV. The transitions between bands are smeared by 0.1 eV, and their lifetimes, which would smooth peaks and dips, are left out.", "A reflectance is a flat surface's at normal incidence, and the colour is that of its mirror reflection in daylight. They and ε are means over polarisations. The film is free-standing and has that mean ε, and the sunlight is AM1.5G. The sphere is far smaller than the wavelength, and a value for a range is a mean over photon energy. The dip is the lowest clear local minimum from 390 to 750 nm, and its place is only rough.", "The lowest plasmon is taken as the first energy at which ε₁ rises through zero with an ε₂ under 2, or under 5 if that zero is sharp. The strongest peak of energy loss can lie far higher. Over 8 eV ε₁ often grazes zero, so the plasmon can be many eV wide, and another zero could have counted. Its energy hasn't been tested against measurement."], "structure": {"cell": {"a": 6.496, "c": 13.355}, "sites": [["Rh", "2c", "1/3", "2/3", 0.25], ["Nb", "2a", 0, 0, 0], ["Nb", "4f", "1/3", "2/3", 0.4986], ["Te", "12i", 0.0061, 0.334, 0.8664]], "relaxed_in": "r²SCAN", "starting_structure": "a guess, made by putting other elements into a known structure and scaling its cell"}, "values": {"unscreened_plasma_energy_of_free_electrons_eV": 1.08, "least_unscreened_plasma_energy_over_polarisations_eV": 1.0, "polarisation_of_plasmon_and_onset": "along c", "lowest_plasmon_eV": 19.15, "interband_onset_eV": null, "reflectance_percent": {"450 nm": 44, "550 nm": 40, "633 nm": 41, "650 nm": 42}, "permittivity_at_633_nm": {"ε1": 8.1, "ε2": 12}, "dip_in_reflectance": {"wavelength_nm": 570, "reflectance_percent": 39}, "interband_ε2": {"0.5 eV": 27, "0.75 eV": 22, "1 eV": 17, "1.25 eV": 20, "1.5 eV": 15, "2 eV": 12, "3 eV": 15, "5 eV": 9.9}, "colour_CIELAB": {"L*": 70, "a*": 2, "b*": -4, "C*": 5}, "sunlight_absorbed_by_an_opaque_piece_percent": 55, "daylight_through_a_10_nm_film_percent": 33, "width_of_hyperbolic_range_eV": 0.0, "absorption_of_a_small_sphere_in_water_um2_per_um3": {"400 to 700 nm": 11, "700 to 1350 nm": 4.9}, "mean_interband_ε2_from_800_to_2500_nm": 19}, "ground_state": {"method": "r²SCAN", "program": "dft", "energy_above_hull_meV_per_atom": 53, "magnetic_order": "none"}, "notes_on_the_results": {"notes": ["The free electrons' plasma energy is 1.08 eV (1.0 across c and 1.2 along c). The plasmon is given for light polarised along c, where the crystal conducts best. That polarisation's ε₁ first rises through zero at 0.43 eV, but with an ε₂ of 36 that is too damped to count as a plasmon. The lowest zero that is sharp, or has little loss, is the plasmon at 19.15 eV.", "Up to 8 eV, the mean ε₂ of the transitions between bands has a local peak of 17 at 2.8 eV. For light polarised along c, the ε₂ of the transitions between bands is already over 1 at 0.3 eV, the lowest energy that is looked at, so no onset is given. A clear window, in which it stays under 1 just above the plasmon, is looked for only where the plasmon lies under 5 eV.", "At 633 nm, depending on the polarisation, it reflects 42% across c and 40% along c, a contrast of 2 points.", "The absorption of a small sphere of it in water has no strong, clear peak between 0.5 and 5 eV, but rises to 53 μm² per μm³ by 5 eV. The sphere's plasmon needs ε₁ near −3.5 and a small ε₂.", "From 7.09 eV to 8 eV, the highest that is looked at, ε₁ is negative for one polarisation and positive for another, and that is the widest of several such stretches. But to count as hyperbolic it has to be larger in size than ε₂ in both, and no such range is 0.05 eV wide. Within that stretch it comes nearest at 7.60 eV, where ε is 0.78 + 5.0i across c and −2.2 + 5.9i along c."]}, "run_times": {"this_property": ["r²SCAN single point with independent-particle optics (20 atoms, 196 k-points, 328 bands, k·p interpolation between the k-points): 2.9 min on 16 vCPUs (Intel Xeon)."]}}